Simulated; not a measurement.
{"formula": "Ti2Ta2Mo3", "space_group": "C2/m", "property": "Bader charges", "method": {"name": "r²SCAN, with Bader's analysis of the density", "program": "our DFT code", "known_error": "In our tests on over 100 crystals, our DFT code's and VASP's mean charges of an element differed by 0.01 e in the median, and by about 0.3 e at most, in perchlorates, where our DFT code's match a calculation with all the electrons."}, "notes": ["Sites are numbered by element in the order of the structure's list, and are given only where an element's atoms differ by 0.05 e or more.", "A Bader charge is not an oxidation state: in a salt it's usually smaller, and in an alloy it also counts how the atoms share the space.", "Our own script averages the atoms' charges, and gives any maximum of the density on a bond between two like atoms of a non-metal or metalloid to those atoms.", "Electrons between the atoms, as in an electride, count as an atom's unless the density has a maximum there.", "The values leave out spin–orbit coupling."], "values": {"mean_charges_e": {"Ti": 1.11, "Ta": 0.12, "Mo": -0.82}, "charges_of_unlike_sites_e": {"Mo1": -0.93, "Mo2": -0.77}, "mean_basin_volumes_Å3": {"Ti": 10.8, "Ta": 17.9, "Mo": 19.3}}, "structure": {"cell": {"a": 9.723, "b": 4.463, "c": 5.357, "beta": 97.17}, "sites": [["Ti", "4i", 0.2784, 0, 0.1622], ["Ta", "4i", 0.421, 0, 0.7187], ["Mo", "2a", 0, 0, 0], ["Mo", "4i", 0.137, 0, 0.5803]], "relaxed_in": "r²SCAN", "starting_structure": "a calculated one from the Alexandria database"}, "ground_state": {"method": "r²SCAN", "program": "our DFT code", "energy_above_hull_meV_per_atom": 28, "magnetic_order": "none"}, "run_times": {"this_property": ["Our DFT code, r²SCAN single point with Bader charges (7 atoms, 864 k-points): 18 s on 16 vCPUs (AMD EPYC)."]}}